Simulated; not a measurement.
{"formula": "Ca2Ir5InB2", "space_group": "P4/mbm", "property": "relaxed structure and formation energy", "method": {"name": "r²SCAN", "program": "our DFT code", "known_error": "On alloys and other crystals with few anions or none in our tests, it missed measured formation enthalpies by 0.05 eV per atom and volumes by 1.5% on average. Its competing phases and elements may have used any of our builds. Put on one zero, their energies agreed within 0.13 meV per atom in nine of ten, but about one magnetic run in fifty ended in another state."}, "notes": ["A learned potential took the relaxation's first steps, and DFT finished it. No distortion of lower symmetry was looked for, except any that an order of spins or orbitals brings, so the crystal may be unstable against one.", "The values with spin–orbit coupling rest on a further run, with no atom moved. All the others leave it out. In our tests on six compounds, our DFT code and VASP differed by 0.01 eV per atom on average in the coupling's effect on the formation energy.", "The hull is built from a list of measured and predicted phases of these elements, in the same method. Most of those were relaxed by a learned potential and then loosely by DFT, which in a few left the potential's cell as it was.", "In our tests the cohesive energies of 22 transition metals missed by 0.4 eV per atom on average, and a compound carries its elements' errors in proportion.", "The states at the Fermi level are averaged over about 0.1 eV.", "A label such as Ir1 counts that element's sites, in the structure's order.", "Our list of phases has no other structure of this formula, so none was compared."], "values": {"formation_energy_eV_per_atom": -0.531, "energy_above_hull_meV_per_atom": 70, "cohesive_energy_eV_per_atom": 5.99, "band_gap_eV": 0.0, "states_at_fermi_level_per_eV_per_atom": 0.25, "unenhanced_sommerfeld_coefficient_mJ_per_K2_per_mol_of_atoms": 0.59, "density_g_per_cm3": 13.25, "volume_Å3_per_atom": 14.76, "magnetic_order": "none", "formation_energy_with_spin_orbit_eV_per_atom": -0.507, "band_gap_with_spin_orbit_eV": 0.0, "states_at_fermi_level_with_spin_orbit_per_eV_per_atom": 0.27, "dimensions_of_bonding": 3, "is_polar": false, "nearest_neighbours_Å": {"Ir–B": 2.19, "Ir–In": 2.8, "Ca–B": 2.82}, "neighbours": {"Ca": "3 B (1 at 2.82 and 2 at 3.01 Å), 10 Ir (2 at 2.92, 4 at 2.97 and 4 at 3.02 Å) and 2 Ca at 3.01 Å", "Ir1": "4 B at 2.26 Å, 6 Ir (4 at 2.77 and 2 at 3.01 Å) and 4 Ca at 2.92 Å", "Ir2": "2 B at 2.19 Å (87° apart), 4 Ir (1 at 2.77, 1 at 2.85 and 2 at 3.01 Å), 2 In at 2.80 Å and 4 Ca (2 at 2.97 and 2 at 3.02 Å)", "In": "8 Ir at 2.80 Å and 2 In at 3.01 Å", "B": "6 Ir (4 at 2.19 and 2 at 2.26 Å) and 3 Ca (1 at 2.82 and 2 at 3.01 Å)"}, "shortest_distances_of_other_pairs_Å": {"Ca–In": 3.64}, "lowest_mixture_of_other_formulas": [{"formula": "Ca3Ir8B6", "space_group": "Fmmm", "share_of_atoms": 0.567, "formation_energy_eV_per_atom": -0.702, "structure_is_by_analogy": true}, {"formula": "CaIr2", "space_group": "P6_3/mmc", "share_of_atoms": 0.275, "formation_energy_eV_per_atom": -0.545, "structure_is_by_analogy": true}, {"formula": "IrIn2", "space_group": "Fm-3m", "share_of_atoms": 0.125, "formation_energy_eV_per_atom": -0.282, "structure_is_from": "Alexandria"}, {"formula": "CaIrIn2", "space_group": "Pnma", "share_of_atoms": 0.033, "formation_energy_eV_per_atom": -0.56, "structure_is_from": "the Materials Project"}], "energy_above_that_mixture_meV_per_atom": 70}, "structure": {"cell": {"a": 9.9, "c": 3.012}, "sites": [["Ca", "4g", 0.1783, 0.6783, 0], ["Ir", "2c", 0, 0.5, 0.5], ["Ir", "8j", 0.0685, 0.2283, 0.5], ["In", "2a", 0, 0, 0], ["B", "4g", 0.3797, 0.8797, 0]], "relaxed_in": "r²SCAN", "before_relaxation": {"source": "a calculated one from the Alexandria database", "space_group": "P4/mbm", "cell": {"a": 9.998, "c": 3.029}, "sites": [["Ca", "4g", 0.1795, 0.6795, 0], ["Ir", "2c", 0, 0.5, 0.5], ["Ir", "8j", 0.0671, 0.2292, 0.5], ["In", "2a", 0, 0, 0], ["B", "4g", 0.3794, 0.8794, 0]]}}, "notes_on_the_results": {"notes": ["The formation energy is relative to fcc Ca, fcc Ir, tetragonal In and α-rhombohedral B.", "No lower state came from starting with parallel spins.", "Its electrons could fill whole bands, but these overlap the next by at least 1.52 eV."]}, "run_times": {"relaxation_and_ground_state": ["The learned potential PET-MAD, first guess at the structure, which DFT may not use (20 atoms): 15 s on 4 vCPUs (Intel Xeon).", "Our DFT code, r²SCAN single point, 4 runs (20 atoms): from 29 s (108 k-points, light settings) to 64 s (108 k-points, spin-polarised, light settings) on 4 vCPUs (Intel Xeon), summing to 2.8 min.", "Our DFT code, r²SCAN single point (20 atoms, 288 k-points): 25 s on 16 vCPUs (Intel Xeon).", "Our DFT code, r²SCAN relaxation, 2 runs (20 atoms): 15 s (288 k-points, 4 steps) and 24 s (126 k-points, 5 steps) on 16 vCPUs (Intel Xeon).", "Our DFT code, r²SCAN single point with band energies (20 atoms, 144 k-points, bands at 108 k-points): 39 s on 16 vCPUs (Intel Xeon).", "Our DFT code, r²SCAN single point with density of states (20 atoms, 90 k-points, 720-point k-mesh for the density of states): 13 s on 16 vCPUs (Intel Xeon).", "Our DFT code, r²SCAN+SOC single point with density of states (20 atoms, 90 k-points, 720-point k-mesh for the density of states): 46 s on 16 vCPUs (AMD EPYC).", "Together these used 55 vCPU-minutes."]}}